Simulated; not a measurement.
{"formula": "SrZnNpO5", "space_group": "C2/c", "property": "Bader charges", "method": {"name": "r²SCAN+U (U = 1 eV on Np), with Bader's analysis of the density", "program": "our DFT code", "known_error": "In our tests on over 100 crystals, our DFT code's and VASP's mean charges of an element differed by 0.01 e in the median, and by about 0.3 e at most, in perchlorates, where our DFT code's match a calculation with all the electrons."}, "notes": ["Sites are numbered by element in the order of the structure's list, and are given only where an element's atoms differ by 0.05 e or more.", "A Bader charge is not an oxidation state: in a salt it's usually smaller, and in an alloy it also counts how the atoms share the space.", "Our own script averages the atoms' charges, and gives any maximum of the density on a bond between two like atoms of a non-metal or metalloid to those atoms.", "The values leave out spin–orbit coupling.", "The remaining notes are on the crystal's structure and ground state.", "The ground state's moments on neptunium are the spins alone, without the orbital moments that spin–orbit coupling brings. The real moments on neptunium, and their order, may be quite different, or they may vanish.", "With spin–orbit coupling a gap in r²SCAN+U is usually too narrow, so it needn't be nearer the real one than the gap without.", "r²SCAN+U can choose the wrong magnetic order, or give one to a crystal that really has none."], "caution": "The crystal's structure or ground state is in some doubt; see the notes after the results.", "values": {"mean_charges_e": {"Sr": 1.67, "Zn": 1.34, "Np": 2.84, "O": -1.17}, "charges_of_unlike_sites_e": {"O1": -1.15, "O2": -1.21, "O3": -1.15}, "mean_basin_volumes_Å3": {"Sr": 18.1, "Zn": 11.4, "Np": 14.0, "O": 15.7}}, "structure": {"cell": {"a": 7.095, "b": 9.568, "c": 7.953, "beta": 115.22}, "sites": [["Sr", "4e", 0, 0.3298, 0.25], ["Zn", "4e", 0, 0.6912, 0.25], ["Np", "4a", 0, 0, 0], ["O", "4e", 0, 0.0728, 0.25], ["O", "8f", 0.0982, 0.2014, 0.5969], ["O", "8f", 0.1998, 0.4486, 0.9094]], "relaxed_in": "r²SCAN+U (U = 1 eV on Np)", "starting_structure": "a calculated one from the Alexandria database"}, "ground_state": {"method": "r²SCAN+U", "program": "our DFT code", "energy_above_hull_meV_per_atom": 56, "magnetic_order": "antiferromagnetic"}, "notes_on_the_results": {"notes": ["The remaining notes are on the crystal's structure and ground state.", "The ground state's band edges weren't searched for again with spin–orbit coupling, so its gap with that may be too wide."]}, "run_times": {"this_property": ["Our DFT code, r²SCAN+U single point with Bader charges (32 atoms, 80 k-points, spin-polarised): 23 s on 16 vCPUs (AMD EPYC)."]}}